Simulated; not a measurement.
{"formula": "Bi2MgSnO6", "space_group": "R3", "property": "dielectric response", "method": {"name": "r²SCAN perturbation theory, at 0 K", "program": "dft", "known_error": "In our tests of r²SCAN on salts of Pb or Bi, without spin–orbit coupling, the static permittivity was typically 17% from the measured one and up to 68% (12 crystals), and no electronic permittivity under 10 was compared with a measurement."}, "notes": ["r²SCAN can greatly overstate the polar distortion of a salt of Pb or Bi, and the frequencies and the static permittivity may then be well off.", "The indices and the reflectance, at normal incidence, hold well below the gap and above the vibrations, and the polarisability is by Clausius and Mossotti's relation. A single permittivity is a mean over directions, and the single index and the reflectance follow from the mean electronic permittivity. The principal indices are listed lowest first, and the birefringence is their spread.", "Tensors have x along a and y in the plane of a and b, and a Born tensor is that of the atom at its site's listed position, with a row for each direction of the field. An element's sites are numbered in the structure's order.", "The listed frequencies are harmonic, at Γ and transverse, with each degenerate set given once. Stability away from Γ wasn't calculated.", "The static permittivity is for a cell that keeps its shape, so it leaves out any part from a piezoelectric strain.", "The remaining notes are on the crystal's structure and ground state.", "With spin–orbit coupling a gap in r²SCAN is usually too narrow, so it needn't be nearer the real one than the gap without."], "caution": "Some of these results are doubtful; see the notes after them.", "values": {"static_permittivity": 34.4, "electronic_permittivity": 5.12, "ionic_permittivity": 29.3, "refractive_index": 2.26, "principal_refractive_indices": [2.223, 2.281, 2.281], "birefringence": 0.058, "reflectance_below_the_gap": 0.15, "electronic_polarisability_Å3_per_formula_unit": 18.4, "static_permittivity_tensor": [[40.0, 0, 0], [0, 40.0, 0], [0, 0, 23.3]], "electronic_permittivity_tensor": [[5.21, 0, 0], [0, 5.21, 0], [0, 0, 4.94]], "born_charges_e": [{"site": "Bi1", "mean": 4.57, "tensor": [[4.85, -0.52, 0], [0.52, 4.85, 0], [0, 0, 3.99]]}, {"site": "Bi2", "mean": 4.48, "tensor": [[4.39, 0.45, 0], [-0.45, 4.39, 0], [0, 0, 4.65]]}, {"site": "Mg", "mean": 2.25, "tensor": [[2.27, 0.01, 0], [-0.01, 2.27, 0], [0, 0, 2.2]]}, {"site": "Sn", "mean": 3.84, "tensor": [[3.89, 0.29, 0], [-0.29, 3.89, 0], [0, 0, 3.73]]}, {"site": "O1", "mean": -2.47, "tensor": [[-2.59, -0.58, 0.67], [-0.25, -2.32, 0.44], [0.63, 0.21, -2.51]]}, {"site": "O2", "mean": -2.57, "tensor": [[-2.93, 0.15, 0.67], [-0.03, -2.43, 0.47], [0.51, 0.58, -2.35]]}], "infrared_active_frequencies_cm-1": [77, 114, 136, 153, 237, 248, 288, 292, 319, 324, 327, 345, 373, 469, 472, 567, 571, 656], "permittivity_that_each_adds": [9.05, 0.15, 7.83, 3.31, 0.38, 1.97, 2.65, 0.01, 0.75, 0.15, 2.08, 0.51, 0.1, 0.05, 0.01, 0.27, 0.05, 0.0], "other_optical_frequencies_cm-1": [], "highest_polar_longitudinal_frequency_cm-1": 656}, "structure": {"cell": {"a": 5.7, "c": 14.234}, "sites": [["Bi", "3a", 0, 0, 0], ["Bi", "3a", 0, 0, 0.5003], ["Mg", "3a", 0, 0, 0.2188], ["Sn", "3a", 0, 0, 0.7154], ["O", "9b", 0.1027, 0.3617, 0.2823], ["O", "9b", 0.1046, 0.7502, 0.7821]], "relaxed_in": "r²SCAN", "starting_structure": "a calculated one, made by putting other elements into a structure from the Materials Project or the Crystallography Open Database and relaxing it with the learned potential PET-OMat"}, "ground_state": {"method": "r²SCAN", "program": "dft", "energy_above_hull_meV_per_atom": 31, "magnetic_order": "none"}, "notes_on_the_results": {"notes": ["The k-mesh may be coarse for the vibrations. It wasn't refined further, since a small error in their forces would change the static permittivity by under 4%.", "Of the 29.3 that the ions add to the mean permittivity, 9.05 comes from the vibration at 77 cm⁻¹ (kinetic energy 85% Bi), 7.83 from that at 136 cm⁻¹ (45% Bi, 27% O and 25% Sn) and 3.31 from that at 153 cm⁻¹ (45% O, 33% Bi and 17% Sn). The polar vibrations' mean frequency, weighted by what each adds and taken over inverse squares, is 115 cm⁻¹.", "The lowest optical vibration's kinetic energy is 85% Bi, and the highest one's 100% O.", "The remaining notes are on the crystal's structure and ground state.", "Without spin–orbit coupling, a wide gap in r²SCAN of an oxide of Bi is typically within about 10% of the measured edge of absorption."]}, "run_times": {"this_property": ["r²SCAN DFPT Γ-point phonons, permittivity and Born charges with their ground state (10 atoms, 4×4×4 k-mesh, further k-points of its own for the field's response): 15 s on 16 vCPUs (AMD EPYC)."]}}